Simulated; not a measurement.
{"formula": "La2MgIr4Ga3", "space_group": "P-4m2", "property": "electric field gradients and quadrupole couplings", "method": {"name": "r²SCAN", "program": "dft", "known_error": "These runs use's own PAW data, which differ from the ground state's."}, "notes": ["The gradients are for atoms at rest. Vzz is the tensor's principal value of largest size. A coupling is the size of eQVzz/h, for the isotope's tabulated quadrupole moment Q (Stone, IAEA, INDC(NDS)-0833, 2021). A site's number counts its element's sites in the structure's order.", "Spin–orbit coupling is left out, which can move the gradients at and beside Ir. In our tests it moved some heavy elements' by next to nothing, and Bi's in Bi₂Se₃ by over half."], "caution": "Some of these results are doubtful; see the notes after them.", "values": {"sites": {"La": {"Vzz_1e21_V_per_m2": -2.08, "asymmetry": 0.25, "isotope": "139La", "quadrupole_coupling_size_MHz": 10.4, "highest_NQR_line_MHz": 2.21}, "Mg": {"Vzz_1e21_V_per_m2": 0.25, "asymmetry": 0.0, "isotope": "25Mg", "quadrupole_coupling_size_MHz": 1.18, "highest_NQR_line_MHz": 0.355}, "Ir1": {"Vzz_1e21_V_per_m2": 30.5, "asymmetry": 0.0, "Vzz_axis": "along c", "isotope": "191Ir", "quadrupole_coupling_size_MHz": 602, "highest_NQR_line_MHz": 301}, "Ir2": {"Vzz_1e21_V_per_m2": 30.4, "asymmetry": 0.0, "Vzz_axis": "along c", "isotope": "191Ir", "quadrupole_coupling_size_MHz": 599, "highest_NQR_line_MHz": 300}, "Ir3": {"Vzz_1e21_V_per_m2": -20.8, "asymmetry": 0.55, "Vzz_axis": "along c (towards a neighbouring Ga)", "isotope": "191Ir", "quadrupole_coupling_size_MHz": 410, "highest_NQR_line_MHz": 215}, "Ga1": {"Vzz_1e21_V_per_m2": 0.36, "asymmetry": 0.0, "isotope": "69Ga", "quadrupole_coupling_size_MHz": 1.48, "highest_NQR_line_MHz": 0.739}, "Ga2": {"Vzz_1e21_V_per_m2": -2.85, "asymmetry": 0.06, "isotope": "69Ga", "quadrupole_coupling_size_MHz": 11.8, "highest_NQR_line_MHz": 5.89}}}, "structure": {"cell": {"a": 4.265, "c": 10.544}, "sites": [["La", "2g", 0, 0.5, 0.2627], ["Mg", "1a", 0, 0, 0], ["Ir", "1c", 0.5, 0.5, 0.5], ["Ir", "1d", 0, 0, 0.5], ["Ir", "2g", 0, 0.5, 0.8587], ["Ga", "1b", 0.5, 0.5, 0], ["Ga", "2g", 0, 0.5, 0.6207]], "relaxed_in": "r²SCAN", "starting_structure": "a calculated one from the Alexandria database"}, "ground_state": {"method": "r²SCAN", "program": "dft", "energy_above_hull_meV_per_atom": 0, "magnetic_order": "none"}, "notes_on_the_results": {"notes": ["By Löwdin's projections in the DFT code, Ir1's d orbitals hold 8.09 electrons, and dxy + dx²−y² − (dxz + dyz)/2 − dz² is −0.15, with z along the axis of Vzz; Ir2's d orbitals hold 8.09 electrons, and dxy + dx²−y² − (dxz + dyz)/2 − dz² is −0.16, with z along the axis of Vzz; Ir3's d orbitals hold 8.35 electrons, and dxy + dx²−y² − (dxz + dyz)/2 − dz² is +0.07, with z along the axis of Vzz. These counts move charge from anions to cations, so they compare only between sites with like neighbours, and to about 0.03 electron. A positive imbalance makes Vzz more positive, but uneven p orbitals, which aren't counted, often outweigh it.", "The gradient at Ir1, Ir2 and Ir3 is less sure than the known error says.", "At La, Mg, Ga1 and Ga2, a coarser mesh of k-points may change the gradient by up to a quarter, or by 0.04 × 10²¹ V/m² where it is small."]}, "run_times": {"this_property": ["r²SCAN single point with electric field gradients (10 atoms, 2,000 k-points): 5.5 min on 4 vCPUs (Intel Xeon).", "r²SCAN single point with electric field gradients on a coarser k-mesh as a check (10 atoms, 968 k-points): 52 s on 4 vCPUs (Intel Xeon).", "r²SCAN single point (10 atoms, 432 k-points): 44 s on 4 vCPUs (AMD EPYC).", "Together these used 28 vCPU-minutes."]}}